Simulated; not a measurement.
{"formula": "NaAlI4", "space_group": "Pnma", "property": "electronic permittivity and Born charges", "method": {"name": "HSE06 perturbation theory, with the ions held, on the structure from r²SCAN+rVV10", "program": "dft", "known_error": "In our tests of HSE06 on 19 crystals without moments, the electronic permittivity was typically 2% from the measured one, and at worst 35% too low."}, "notes": ["The indices and the reflectance, at normal incidence, hold well below the gap and above the vibrations, and the polarisability is by Clausius and Mossotti's relation. A single permittivity is a mean over directions, and the single index and the reflectance follow from the mean electronic permittivity. The principal indices are listed lowest first, and the birefringence is their spread.", "Tensors have x along a and y in the plane of a and b, and a Born tensor is that of the atom at its site's listed position, with a row for each direction of the field. An element's sites are numbered in the structure's order.", "The structure's stability wasn't tested in HSE06.", "The values leave out spin–orbit coupling.", "The remaining notes are on the crystal's structure and ground state.", "The gap of a halide in r²SCAN+rVV10 is typically 25 to 35% too narrow, by our tests.", "With spin–orbit coupling a gap in r²SCAN+rVV10 is usually too narrow, so it needn't be nearer the real one than the gap without."], "caution": "Some of these results are doubtful; see the notes after them.", "values": {"electronic_permittivity": 3.35, "refractive_index": 1.83, "principal_refractive_indices": [1.821, 1.835, 1.837], "birefringence": 0.017, "reflectance_below_the_gap": 0.086, "electronic_polarisability_Å3_per_formula_unit": 24.9, "electronic_permittivity_tensor": [[3.37, 0, 0], [0, 3.38, 0], [0, 0, 3.31]], "born_charges_e": [{"site": "Na", "mean": 1.23, "tensor": [[1.33, 0, 0.13], [0, 1.18, 0], [0.04, 0, 1.18]]}, {"site": "Al", "mean": 2.32, "tensor": [[2.37, 0, -0.04], [0, 2.37, 0], [0, 0, 2.22]]}, {"site": "I1", "mean": -0.8, "tensor": [[-1.17, 0, -0.3], [0, -0.36, 0], [-0.31, 0, -0.88]]}, {"site": "I2", "mean": -0.88, "tensor": [[-0.82, 0, -0.14], [0, -0.58, 0], [-0.19, 0, -1.23]]}, {"site": "I3", "mean": -0.93, "tensor": [[-0.86, 0.3, 0.19], [0.4, -1.3, 0.03], [0.21, 0.03, -0.65]]}]}, "structure": {"cell": {"a": 14.714, "b": 8.063, "c": 8.014}, "sites": [["Na", "4c", 0.1523, 0.25, 0.0532], ["Al", "4c", 0.3986, 0.25, 0.3026], ["I", "4c", 0.0367, 0.25, 0.3855], ["I", "4c", 0.4483, 0.25, 0.6075], ["I", "8d", 0.2023, 0.4987, 0.7399]], "relaxed_in": "r²SCAN+rVV10", "starting_structure": "a measured one from the Crystallography Open Database"}, "ground_state": {"method": "r²SCAN+rVV10", "program": "dft", "energy_above_hull_meV_per_atom": 0, "magnetic_order": "none"}, "notes_on_the_results": {"notes": ["Those differ slightly, which adds to the error of any difference between the runs, and can by itself fail a check.", "The field's k-mesh was a little too coarse. So HSE06's response is corrected by two thirds of the change that r²SCAN shows from that mesh to a converged one, since HSE06's electronic permittivity changed by about that share in our tests. Uncorrected, the mean electronic permittivity is 3.32.", "The remaining notes are on the crystal's structure and ground state.", "The ground state's band edges weren't searched for again with spin–orbit coupling, so its gap with that may be too wide."]}, "run_times": {"this_property": ["HSE06 single point (24 atoms, 4 k-points): 37 s on 16 vCPUs (Intel Xeon).", "HSE06 DFPT permittivity and Born charges with their ground state (24 atoms, 4 k-points): 23 min on 32 vCPUs (Intel Xeon).", "r²SCAN DFPT permittivity and Born charges with their ground state (24 atoms, 4 k-points): 2.4 min on 16 vCPUs (Intel Xeon).", "r²SCAN DFPT permittivity and Born charges with their ground state (24 atoms, 18 k-points, further k-points of its own for the field's response): 65 s on 16 vCPUs (AMD EPYC).", "Together these used 13 vCPU-hours."]}}